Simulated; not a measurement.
{"formula": "Ag5Hg4P8Cl5", "space_group": "C2/m", "property": "surface energy and band edges", "of": {"face": "(1 1 0)", "terminations": ["HgCl, with AgCl at 0.19 Å beneath it as cut", "P, with AgP at 0.30 Å beneath it as cut"]}, "method": {"name": "r²SCAN on a slab", "program": "dft"}, "notes": ["The cut breaks 5.3 Ag–Cl (2.70 to 2.89 Å), 3.5 Hg–P (2.44 to 2.46 Å) and 1.8 Hg–Cl (2.90 Å) bonds per nm², for the two new faces together.", "The slab's two sides differ, so its energy and stress are their means, and any pair of numbers is in the order of the terminations.", "The slab is bare and stoichiometric. A learned potential (PET-OMat) chose its cut.", "The values leave out spin–orbit coupling.", "The remaining notes are on the crystal's structure and ground state.", "r²SCAN puts Cu's and Ag's filled d levels too high, so such a compound's gap is typically 0.6 to 1.1 eV too narrow, and can close."], "caution": "Some of these results are doubtful; see the notes after them.", "structure": {"cell": {"a": 14.527, "b": 11.011, "c": 6.302, "beta": 104.12}, "sites": [["Ag", "2a", 0, 0, 0], ["Ag", "4g", 0, 0.3553, 0], ["Ag", "4i", 0.2938, 0, 0.0547], ["Hg", "8j", 0.1542, 0.1716, 0.5321], ["P", "4i", 0.2595, 0, 0.6583], ["P", "4i", 0.3577, 0, 0.445], ["P", "8j", 0.0526, 0.3477, 0.4006], ["Cl", "2c", 0, 0, 0.5], ["Cl", "8j", 0.1395, 0.1656, 0.0239]], "relaxed_in": "r²SCAN", "starting_structure": "a calculated one from the Materials Project", "slab": {"atoms": 66, "thickness_A": 26.0, "surface_cell": {"a": 6.3, "b": 9.11, "gamma": 78.8}}}, "values": {"mean_surface_energy_J_per_m2": null, "ionisation_energy_eV": null, "electron_affinity_eV": null}, "ground_state": {"method": "r²SCAN", "program": "dft", "energy_above_hull_meV_per_atom": 0, "magnetic_order": "none"}, "notes_on_the_results": {"notes": ["As cut, the slab has an electric field inside, from a polar cut or from charge that passes between its sides, and it wasn't relaxed. Another termination of this face needn't have one. Such a field tilts a slab's levels, and makes its energy depend on its thickness. So its figures are unreliable, and none is given as a value."], "on_the_method": {"known_error": "None applies, since it gives no value."}}, "run_times": {"this_property": ["The learned potential PET-OMat, first guess at the structure, which DFT may not use (22 atoms): 8 s on 4 vCPUs (Intel Xeon).", "The learned potential PET-OMat, screening and relaxations of candidate slabs, 4 runs: from 76 s (at most 128 atoms, 1 face) to 7.5 min (at most 128 atoms, 12 faces) on 16 vCPUs, summing to 18 min.", "r²SCAN single point, 21 runs: from 13 s (22 atoms, 80 k-points) to 8.6 min (110 atoms, 30 k-points, cell with vacuum) on 16 vCPUs, summing to 40 min.", "r²SCAN single point, 3 runs (22 atoms, 36 k-points): 24 to 26 s each on 4 vCPUs, summing to 74 s.", "r²SCAN relaxation in a fixed cell, 6 runs (cell with vacuum): from 45 s (44 atoms, 6 k-points, 17 steps) to 5.9 min (110 atoms, 12 k-points, 8 steps) on 16 vCPUs (AMD EPYC), summing to 16 min.", "r²SCAN single point with band energies, 2 runs (cell with vacuum): 7.0 min (132 atoms, 6 k-points, bands at 10 k-points) and 8.2 min (110 atoms, 30 k-points, bands at 14 k-points) on 16 vCPUs.", "r²SCAN single point with band energies, 2 runs (22 atoms, bands at 1 k-point): 15 s (18 k-points) and 20 s (36 k-points) on 4 vCPUs (AMD EPYC).", "HSE06 single point with band energies (22 atoms, 36 k-points, bands at 7 k-points): 61 s on 32 vCPUs (Intel Xeon).", "HSE06 single point, 2 runs (cell with vacuum): 4.1 min (88 atoms, 2 k-points) and 11 min (66 atoms, 6 k-points) on 16 vCPUs.", "Together these used 29 vCPU-hours.", "These runs were for 6 cuts of its faces together."]}}